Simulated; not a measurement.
{"formula": "V6FeGa", "space_group": "Pm-3", "property": "relaxed structure and formation energy", "method": {"name": "r²SCAN", "program": "dft", "known_error": "On magnetic metals in our tests, it missed measured formation enthalpies by 0.08 eV per atom and volumes by 2% on average. Its competing phases and elements may have used one too. Put on one zero, their energies agreed within 0.13 meV per atom in nine of ten, but about one magnetic run in fifty ended in another state."}, "notes": ["A learned potential took the relaxation's first steps, and DFT finished it. No distortion of lower symmetry was looked for, except any that an order of spins or orbitals brings, so the crystal may be unstable against one.", "The hull is built from a list of measured and predicted phases of these elements, in the same method. Most of those were relaxed by a learned potential and then loosely by DFT, which in a few left the potential's cell as it was.", "In our tests the cohesive energies of 22 transition metals missed by 0.4 eV per atom on average, and a compound carries its elements' errors in proportion.", "The states at the Fermi level are averaged over about 0.1 eV.", "The formation energy is relative to bcc V, ferromagnetic bcc Fe and α-Ga.", "Our list of phases has no other structure of this formula, so none was compared.", "r²SCAN puts the magnetic metals Cr, Fe and Co too low in energy beside many of their compounds, so one that has been made can seem unstable, most of all where that element is among its competing phases. In our tests, the formation energies of CoSb, Co₂P, Zr₂Co, HfCo₂, FeGe, FeSi and Cr₃Si lay about 0.1 to 0.2 eV per atom above measured ones, but those of Pt's alloys with Cr or Fe (CrPt₃, FePt, FePt₃ and Fe₃Pt) lay about as far below.", "r²SCAN can give a metal moments that are too large, or that the real one lacks, and can choose the wrong order."], "structure": {"cell": {"a": 4.699}, "sites": [["V", "6f", 0.2421, 0, 0.5], ["Fe", "1a", 0, 0, 0], ["Ga", "1b", 0.5, 0.5, 0.5]], "relaxed_in": "r²SCAN", "before_relaxation": {"source": "a calculated one from the Open Quantum Materials Database", "space_group": "Pm-3", "cell": {"a": 4.684}, "sites": [["V", "6f", 0.2401, 0, 0.5], ["Fe", "1a", 0, 0, 0], ["Ga", "1b", 0.5, 0.5, 0.5]]}}, "values": {"formation_energy_eV_per_atom": -0.161, "energy_above_hull_meV_per_atom": 20, "cohesive_energy_eV_per_atom": 4.6, "band_gap_eV": 0.0, "states_at_fermi_level_per_eV_per_atom": 0.66, "unenhanced_sommerfeld_coefficient_mJ_per_K2_per_mol_of_atoms": 1.55, "density_g_per_cm3": 6.9, "volume_Å3_per_atom": 12.97, "magnetic_order": "ferrimagnetic", "kind_of_order_is_decided_in_this_method": true, "net_moment_μB_per_formula_unit": 0.69, "dimensions_of_bonding": 3, "is_polar": false, "nearest_neighbours_Å": {"V–V": 2.27, "V–Fe": 2.61, "V–Ga": 2.64}, "neighbours": {"V": "10 V (1 at 2.27, 1 at 2.42 and 8 at 2.88 Å), 2 Fe at 2.61 Å and 2 Ga at 2.64 Å", "Fe": "12 V at 2.61 Å [distorted icosahedron]", "Ga": "12 V at 2.64 Å [icosahedron]"}, "lowest_mixture_of_other_formulas": [{"formula": "V3Fe", "space_group": "P4/mmm", "share_of_atoms": 0.5, "formation_energy_eV_per_atom": -0.085, "structure_is_by_analogy": true}, {"formula": "V3Ga", "space_group": "Fm-3m", "share_of_atoms": 0.5, "formation_energy_eV_per_atom": -0.278, "structure_is_from": "our own calculations"}], "energy_above_that_mixture_meV_per_atom": 20}, "notes_on_the_results": {"notes": ["The relaxed crystal is itself among the listed phases, one from OQMD."]}, "run_times": {"relaxation_and_ground_state": ["The learned potential PET-OMat, first guess at the structure, which DFT may not use (8 atoms): 11 s on 4 vCPUs (AMD EPYC).", "r²SCAN single point, 11 runs: from 3 s (8 atoms, 432 k-points, light settings) to 29 s (8 atoms, 432 k-points, spin-polarised, light settings) on 4 vCPUs, summing to 2.8 min.", "r²SCAN single point, 4 runs (16 atoms, spin-polarised, light settings): from 7 s to 13 s (both of those: 6×6×6 k-mesh) on 16 vCPUs (AMD EPYC), summing to 38 s.", "r²SCAN relaxation, 2 runs (432 k-points, spin-polarised): 7 s (8 atoms, 5 steps) and 28 s (16 atoms, 6 steps) on 16 vCPUs.", "r²SCAN single point, 2 runs (8 atoms, 432 k-points, spin-polarised, light settings): 2.2 to 4.3 min each on 4 vCPUs (AMD EPYC).", "r²SCAN single point (16 atoms, 216 k-points, spin-polarised, light settings): 52 s on 16 vCPUs (AMD EPYC).", "r²SCAN single point with band energies (8 atoms, 864 k-points, bands at 121 k-points, spin-polarised): 23 s on 16 vCPUs (Intel Xeon).", "Together these used 77 vCPU-minutes."]}}